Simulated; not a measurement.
{"formula": "Sc3AgAl3Si2", "space_group": "P-62m", "property": "surface energy and work function", "of": {"face": "(1 1 -2 1)", "terminations": ["2 Si, with 2 Sc at 0.20 Å beneath it as cut", "AgAl, with Sc at 0.41 Å beneath it as cut"]}, "method": {"name": "r²SCAN on a slab", "program": "dft", "known_error": "In our r²SCAN tests, work functions were 0.2 eV too low on average and up to 0.7 (37 faces of 16 crystals), and five elements' mean surface energies within 21% of measurement; compounds' are untested."}, "notes": ["The surface stress is rough: in our test on one face of a metal, it went from 0.8 to 1.9 N/m with the mesh and the thickness.", "The cut breaks 14.8 Sc–Al (3.00 to 3.19 Å), 9.8 Sc–Si (2.85 Å), 6.6 Sc–Sc (3.46 Å), 4.9 Ag–Al (2.63 Å), 3.3 Al–Al (2.89 Å), 3.3 Al–Si (2.55 Å) and 1.6 Sc–Ag (2.81 Å) bonds per nm², for the two new faces together.", "The slab's two sides differ, so its energy and stress are their means, and any pair of numbers is in the order of the terminations.", "The slab is bare and stoichiometric. A learned potential (PET-OMat) chose its cut and starting positions, from which r²SCAN relaxed it, with its middle held. A reconstruction may have been missed, and no other thickness was tried."], "values": {"mean_surface_energy_J_per_m2": 1.23, "work_function_eV": [4.14, 4.33], "mean_tensile_surface_stress_averaged_over_directions_N_per_m": 2.0, "outer_atoms_move_out_from_slab_middle_A": [{"Si": 0.03}, {"Ag": 0.04, "Al": 0.02}]}, "structure": {"cell": {"a": 6.679, "c": 4.073}, "sites": [["Sc", "3f", 0.4212, 0, 0], ["Ag", "1a", 0, 0, 0], ["Al", "3g", 0.7506, 0, 0.5], ["Si", "2d", "1/3", "2/3", 0.5]], "relaxed_in": "r²SCAN", "starting_structure": "a guess, made by putting other elements into another crystal's structure, and relaxing or resizing it with learned potentials", "slab": {"atoms": 36, "thickness_A": 10.3, "surface_cell": {"a": 7.82, "b": 7.82, "gamma": 95.4}}}, "ground_state": {"method": "r²SCAN", "program": "dft", "energy_above_hull_meV_per_atom": 13, "magnetic_order": "none"}, "run_times": {"this_property": ["The learned potential PET-OMat, first guess at the structure, which DFT may not use (9 atoms): 6 s on 4 vCPUs (AMD EPYC).", "The learned potential PET-OMat, screening and relaxations of candidate slabs, 3 runs (at most 112 atoms): from 53 s (1 face) to 2.4 min (11 faces) on 16 vCPUs, summing to 4.5 min.", "r²SCAN relaxation in a fixed cell, 6 runs (cell with vacuum): from 51 s (27 atoms, 54 k-points, 4 steps) to 2.0 min (54 atoms, 27 k-points, 5 steps) on 16 vCPUs (Intel Xeon), summing to 7.1 min.", "r²SCAN single point, 7 runs: from 38 s (36 atoms, 49 k-points, cell with vacuum) to 2.2 min (54 atoms, 70 k-points, cell with vacuum) on 16 vCPUs (Intel Xeon), summing to 8.1 min.", "r²SCAN single point, 3 runs (9 atoms): from 53 s (1,400 k-points) to 2.1 min (1,512 k-points) on 4 vCPUs (Intel Xeon), summing to 4.9 min.", "Together these used 5.6 vCPU-hours.", "These runs were for 6 cuts of its faces together."]}}